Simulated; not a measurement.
{"material": "A free film of polar orthorhombic (Pmn2₁) HfO2 with (011) faces, 5 layers of cations thick, with its lattice free, bare", "series": ["A free film of polar orthorhombic (Pmn2₁) HfO2 with (011) faces, 5 layers of cations thick, bare. What changes is the strain.", "A free film of HfO2 with faces that come from the fluorite cube's {111}, 5 layers of cations thick, with its lattice free, bare. What changes is the phase and its face."], "method": "Plane-wave PAW DFT in VASP 6.6.1, with static nuclei and a 600 eV cutoff, on a neutral periodic film of Hf20O40 with 14 Å of vacuum and a dipole correction. It was cut from the crystal's r²SCAN+rVV10 structure (indexed on a cell of 3.406, 5.131 and 3.787 Å at 90.0°, 90.0° and 90.0°), with a face of 6.811 × 7.230 Å at 61.9°. Energies are on a 1×2 k-mesh that is shifted off Γ. Levels are on a 2×2 one with Γ, which can miss a band's edge, and so are HSE06's energies, as differences from r²SCAN+rVV10's. One-shot HSE06 is HSE06's energy and levels on r²SCAN+rVV10's orbitals, without self-consistency. There is no vibrational energy, substrate or electrode. It began as the film that was found at that lattice with the help of the learned potential PET-MAD, whose search is in its own record, and r²SCAN+rVV10 then relaxed its atoms and its face's cell, with steps from PET-MAD. Areas are those before that, and its bonds are compared with the crystal's with that strain undone. Every atom was free, with no symmetry. The other functionals' values are single points on that structure and on its crystal's. By our own marks, a film keeps its phase if at most a twentieth of its middle layers' bonds break, as few are new, and as vectors they lie within 0.35 Å of the crystal's on average. A bond that moves by over 1.2 Å counts as broken.", "known_errors": ["r²SCAN+rVV10's bare surface energies, as means over Wulff shapes, against 17 measured on oxides, nearly all by calorimetry on powders: 28% off on average (our mark is 25%), and 7 are too large in size; the changes between them are 79% off (mark 50%), and 37 of 49 go the right way. This missed our marks. The measurements disagree too: monoclinic ZrO2 has 3.45 J/m² by its heat of solution (Radha et al., 2009), and 1.93 by that of adsorbing water (Drazin and Castro, 2015).", "r²SCAN+rVV10's shifts of the outer atoms, against 18 from diffraction on TiO2, Al2O3, MgO and ZnO: 64% off on average (our mark is 40%), and 12 are too large in size; 16 of 18 have the right sign. This missed our marks.", "The crystals' ionisation energies in HSE06, one-shot or self-consistent, against 9 from photoemission on oxides and GaN: 7% off on average (our mark is 10%), and 3 are too large in size; the changes between them are 71% off (mark 50%), and 24 of 27 go the right way. This missed our marks.", "A search with twice the effort, from another seed, found a lower form, by over 0.02 J/m², in 0 of 40 bare films that keep their phase. The largest gain was 0.00 J/m², or 0% of their mean surface energy.", "The records give the forms so found, but a film with no such start may have missed as much.", "In PBEsol, Quantum ESPRESSO's energies for each area differ from VASP's by 1.1% on average, in 82 of our bare films.", "On average over the 348 of our bare HfO2 films that had both, one-shot HSE06 differs from self-consistent HSE06 by 0.3% in the energy for each area, +0.05 eV (+0.6%) in the ionisation energy and +0.13 eV (+2.5%) in the gap.", "Another code, our DFT code, with its own PAW files, puts the polar, antipolar and tetragonal crystals' r²SCAN+rVV10 energies over the monoclinic's within 2.1 meV per cation of VASP's, and within 3.5%."], "doubts": ["Some of these results are doubtful; see the notes after them."], "thickness_at_the_crystal's_density_nm": 1.52, "r²SCAN+rVV10_phase": "Of the 50 bonds that its middle has as cut, it has broken 8, and it has made 3 new. As vectors they lie 0.77 Å from the crystal's. The coordination there is 6.8. So it has left its phase, as it was cut. Of the compound's crystals that we calculated, each turned and strained to fit, the nearest to its middle is monoclinic (P2₁/c), with the atoms a root-mean-square 0.02 Å off, and the next is polar orthorhombic (Pca2₁), at 0.40 Å.", "energies": {"about": "The film's energy over that of its crystal, for the area of its two faces, so it's their mean.", "excess_energy_J_per_m2": {"r²SCAN+rVV10": 1.071, "r²SCAN": 0.787, "PBEsol": 0.723, "LDA": 0.947, "one-shot HSE06": 0.605, "spread_as_percent_of_the_main_value": 44}, "the_compound's_usual_phase": "monoclinic (P2₁/c)", "the_film's_energy_over_that_phase's_crystal_meV_per_cation": {"r²SCAN+rVV10": 400.2, "r²SCAN": 338.5, "PBEsol": 311.2, "LDA": 357.8, "one-shot HSE06": 300.3}, "its_own_crystal's_part_of_that_meV_per_cation": {"r²SCAN+rVV10": 109.9, "r²SCAN": 125.0, "PBEsol": 115.1, "LDA": 101.0, "one-shot HSE06": 136.2}}, "r²SCAN+rVV10_stress": {"principal_strains_percent": [1.79, -3.24], "energy_gained_by_freeing_the_lattice_meV_per_cation": 38.4}, "r²SCAN+rVV10_polarisation": {"the_crystal's_bound_charge_by_formal_charges": "1.33 e on each face of the cell (49 μC/cm²), positive on the top"}, "levels_eV": {"the_top's_vacuum_over_the_bottom's": {"r²SCAN+rVV10": 0.0, "r²SCAN": 0.0, "PBEsol": 0.0, "LDA": 0.0}, "about_the_edges": "Against the vacuum beside each face. The film's own edges are its last filled and first empty levels, wherever in the film they lie.", "the_film's_own_edges": {"r²SCAN+rVV10": {"top": {"ionisation_energy": 6.89, "electron_affinity": 2.71}, "bottom": {"ionisation_energy": 6.89, "electron_affinity": 2.71}, "gap": 4.18}, "one-shot HSE06": {"top": {"ionisation_energy": 7.65, "electron_affinity": 2.25}, "bottom": {"ionisation_energy": 7.65, "electron_affinity": 2.25}, "gap": 5.4}}}, "r²SCAN+rVV10_structure": {"about": "Coordinations are Hoppe's effective ones, with their weighted bond lengths. An anion's charge is Bader's, with its hydrogens'. A face's anions are those down to 1.2 Å under its outer layer of cations.", "space_group_within_0.05_A": "P-1", "its_cut_leaves_two_like_faces": false, "the_crystal": {"coordination": 6.7, "bond_A": 2.128, "bader_charge_e": 2.66, "anions": ["4 O on 3 cations at 2.09 Å, -1.32 e", "4 O on 4 cations at 2.19 Å, -1.35 e"]}, "layers_of_cations_from_the_top": {"coordination": [5.9, 6.8, 6.8, 6.8, 5.9], "bond_A": [2.1, 2.119, 2.119, 2.119, 2.1], "bader_charge_e": [2.62, 2.65, 2.65, 2.65, 2.62]}, "spacings_between_them_A": [3.168, 3.159, 3.159, 3.168], "their_changes_from_the_crystal's_percent": [4.0, 3.7, 3.7, 4.0], "each_face's_anions_and_any_foreign_ones_inside": {"top": ["1 O on 2 cations at 1.97 Å, -1.21 e", "4 O on 3 cations at 2.12 Å, -1.32 e", "2 O on 4 cations at 2.17 Å, -1.35 e"], "bottom": ["1 O on 2 cations at 1.97 Å, -1.21 e", "4 O on 3 cations at 2.12 Å, -1.32 e", "2 O on 4 cations at 2.17 Å, -1.35 e"]}, "cell_A": [[6.599, -0.052, 0.0], [3.251, 6.458, 0.0], [0.0, 0.0, 29.1]], "fractional_positions": {"O": "0.6402 0.3298 0.7601; 0.0162 0.4616 0.7454; 0.5485 0.9767 0.7414; 0.2498 0.6447 0.7306; 0.9782 0.0057 0.7177; 0.6592 0.6491 0.6931; 0.2117 0.1764 0.6855; 0.5584 0.3123 0.6737; 0.9604 0.7099 0.6525; 0.3146 0.8258 0.6394; 0.8673 0.3547 0.6310; 0.5565 0.0009 0.6175; 0.2736 0.3780 0.5990; 0.9626 0.0221 0.5863; 0.5169 0.5523 0.5780; 0.8734 0.6770 0.5657; 0.2678 0.0662 0.5431; 0.6198 0.1959 0.5304; 0.1766 0.7228 0.5223; 0.8624 0.3703 0.5092; 0.5819 0.7432 0.4908; 0.2676 0.3908 0.4777; 0.8245 0.9177 0.4696; 0.1765 0.0474 0.4568; 0.5710 0.4365 0.4343; 0.9274 0.5612 0.4220; 0.4817 0.0915 0.4137; 0.1707 0.7356 0.4010; 0.8878 0.1127 0.3825; 0.5770 0.7589 0.3690; 0.1296 0.2878 0.3606; 0.4838 0.4038 0.3475; 0.8860 0.8012 0.3263; 0.2326 0.9372 0.3145; 0.7851 0.4645 0.3069; 0.4661 0.1079 0.2823; 0.1945 0.4690 0.2694; 0.8958 0.1370 0.2586; 0.4281 0.6521 0.2546; 0.8040 0.7841 0.2399", "Hf": "0.3802 0.3184 0.7296; 0.8948 0.7611 0.7201; 0.8445 0.3217 0.7101; 0.3340 0.8708 0.7100; 0.6780 0.6858 0.6205; 0.1964 0.1410 0.6123; 0.6324 0.2410 0.6055; 0.1576 0.6894 0.5959; 0.9821 0.0575 0.5120; 0.5062 0.5037 0.5030; 0.9380 0.6098 0.4970; 0.4621 0.0561 0.4880; 0.2867 0.4242 0.4041; 0.8119 0.8726 0.3945; 0.2479 0.9726 0.3877; 0.7663 0.4277 0.3795; 0.1103 0.2428 0.2900; 0.5999 0.7919 0.2899; 0.5494 0.3526 0.2799; 0.0641 0.7953 0.2704"}}, "notes_on_the_results": {"doubts": ["This film has left the phase that it was cut from, so its values are those of what it became, and its energy for each area isn't that phase's surface energy. ", "It had left that phase before its lattice was freed."]}, "run_times": ["a crystal's r²SCAN+rVV10 relaxation in VASP, with steps from PET-MAD, 6 runs (12 atoms): 264 to 519 s each on 8 vCPUs (AMD EPYC).", "a search of the faces with the learned potential PET-MAD, 2 runs (60 atoms): 434 to 1,068 s each on 16 vCPUs (AMD EPYC).", "a film's r²SCAN+rVV10 relaxation in VASP, with steps from PET-MAD, 8 runs (60 atoms): 771 to 5,672 s each on 16 vCPUs (AMD EPYC, Intel Xeon).", "relaxations with the learned potential PET-MAD (60 atoms): 72 s on 8 vCPUs (AMD EPYC).", "a film's single points in VASP, in r²SCAN+rVV10, r²SCAN, PBEsol and the LDA, with Bader's charges by critic2 (60 atoms): 650 s on 16 vCPUs (AMD EPYC).", "a film's one-shot HSE06 single point in VASP, after one in r²SCAN+rVV10 (60 atoms): 1,113 s on 16 vCPUs (AMD EPYC).", "a crystal's single points in VASP, in r²SCAN+rVV10, r²SCAN, PBEsol and the LDA, with Bader's charges by critic2, 2 runs (12 atoms): 158 to 302 s each on 8 vCPUs (AMD EPYC, Intel Xeon).", "a crystal's one-shot HSE06 single point in VASP, after one in r²SCAN+rVV10, 3 runs (12 atoms): 135 to 183 s each on 8 vCPUs (AMD EPYC).", "a crystal's r²SCAN+rVV10 relaxation in VASP, with steps from PET-MAD, 3 runs (12 to 24 atoms): 415 to 482 s each on 16 vCPUs (AMD EPYC).", "a crystal's single points in VASP, in r²SCAN+rVV10, r²SCAN, PBEsol and the LDA, with Bader's charges by critic2 (12 atoms): 176 s on 16 vCPUs (AMD EPYC)."]}